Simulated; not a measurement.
{"formula": "CaMg6VO8", "space_group": "P4/mmm", "property": "band gap", "method": {"name": "HSE06, without phonons or spin–orbit coupling", "program": "dft", "known_error": "In our tests on seven magnetic oxides of Ti or V, HSE06's gap was 0.9 to 2.2 eV wider than the measured one."}, "notes": ["Excitations within a partly filled d shell can absorb light far below this gap.", "The remaining notes are on the crystal's structure and ground state.", "r²SCAN+U can choose the wrong magnetic order, or give one to a crystal that really has none."], "caution": "The crystal's structure or ground state is in some doubt; see the notes after the results.", "structure": {"cell": {"a": 4.327, "c": 8.589}, "sites": [["Ca", "1a", 0, 0, 0], ["Mg", "1b", 0, 0, 0.5], ["Mg", "1d", 0.5, 0.5, 0.5], ["Mg", "4i", 0, 0.5, 0.2574], ["V", "1c", 0.5, 0.5, 0], ["O", "2e", 0, 0.5, 0.5], ["O", "2f", 0, 0.5, 0], ["O", "2g", 0, 0, 0.2651], ["O", "2h", 0.5, 0.5, 0.2552]], "relaxed_in": "r²SCAN+U (U = 1 eV on V)", "starting_structure": "a calculated one from the Materials Project"}, "values": {"band_gap_eV": 2.91, "gap_type": null, "least_direct_gap_eV": null, "sizes_of_the_largest_moments_within_atomic_spheres_μB": {"V": 2.23}}, "ground_state": {"method": "r²SCAN+U", "program": "dft", "energy_above_hull_meV_per_atom": 77, "band_gap_eV": 2.27, "magnetic_order": "antiferromagnetic"}, "notes_on_the_results": {"notes": ["Whether the gap is direct is left open, since the calculated cell, of 32 atoms, is nearly 16 copies of a smaller one, whose bands it folds together.", "The remaining notes are on the crystal's structure and ground state.", "Learned potentials relaxed some other structures of this formula and put them higher, and DFT didn't calculate them, so one may still be lower.", "The lowest calculated mixture of competing phases rests on the fitted energy of V, with which that metal's compounds are usually off by 0.1 eV for each of its atoms, and seldom by over 0.3. Alloys and other metal-rich compounds of V are left out in r²SCAN+U, and one of them might lower the mixture."]}, "run_times": {"this_property": ["HSE06 single point with band energies (32 atoms, 32 k-points, bands at 1 k-point, spin-polarised): 35 s on 16 vCPUs (AMD EPYC)."]}}